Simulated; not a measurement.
{"formula": "Ag5Sb", "space_group": "C2/m", "property": "optical response and colour of a metal", "method": {"name": "r²SCAN", "program": "dft", "known_error": "In our tests on 21 metals, its reflectance near 633 nm missed the measured one by 4 percentage points in the median, but by 19 to 28 in copper, TiN and AuAl₂, and in an earlier test by 38 in VN."}, "notes": ["The spectrum is that of independent particles, without local fields or spin–orbit coupling. The free electrons' damping isn't calculated, but taken as 0.1 eV. The transitions between bands are smeared by 0.1 eV, and their lifetimes, which would smooth peaks and dips, are left out.", "A reflectance is a flat surface's at normal incidence, and the colour is that of its mirror reflection in daylight. They and ε are means over polarisations. The film is free-standing and has that mean ε, and the sunlight is AM1.5G. The sphere is far smaller than the wavelength, and a value for a range is a mean over photon energy.", "r²SCAN puts the filled d bands of Ag too high, so any transitions from them begin too low, in a true metal by some tenths of an eV.", "The lowest plasmon is taken as the first energy at which ε₁ rises through zero with an ε₂ under 2, or under 5 if that zero is sharp."], "caution": "The crystal's structure or ground state is in some doubt; see the notes after the results.", "structure": {"cell": {"a": 5.099, "b": 9.17, "c": 5.037, "beta": 107.65}, "sites": [["Ag", "2a", 0, 0, 0], ["Ag", "4g", 0, 0.3263, 0], ["Ag", "4h", 0, 0.167, 0.5], ["Sb", "2d", 0, 0.5, 0.5]], "relaxed_in": "r²SCAN", "starting_structure": "a calculated one from the Alexandria database"}, "values": {"unscreened_plasma_energy_of_free_electrons_eV": 5.91, "least_unscreened_plasma_energy_over_polarisations_eV": 5.08, "polarisation_of_plasmon_and_onset": "in the direction in which the crystal conducts best", "lowest_plasmon_eV": null, "interband_onset_eV": null, "reflectance_percent": {"450 nm": 68, "550 nm": 65, "633 nm": 67, "650 nm": 68}, "permittivity_at_633_nm": {"ε1": -10, "ε2": 20}, "interband_ε2": {"0.5 eV": 29, "0.75 eV": 38, "1 eV": 48, "1.25 eV": 33, "1.5 eV": 28, "2 eV": 19, "3 eV": 7.9, "5 eV": 4.4}, "plasmonic_quality_−ε1/ε2_at_633_nm": 0.52, "colour_CIELAB": {"L*": 85, "a*": 1, "b*": -2, "C*": 2}, "sunlight_absorbed_by_an_opaque_piece_percent": 31, "daylight_through_a_10_nm_film_percent": 22, "width_of_hyperbolic_range_eV": 0.0, "absorption_of_a_small_sphere_in_water_um2_per_um3": {"400 to 700 nm": 16, "700 to 1350 nm": 3.8}, "mean_interband_ε2_from_800_to_2500_nm": 36}, "ground_state": {"method": "r²SCAN", "program": "dft", "energy_above_hull_meV_per_atom": 58, "magnetic_order": "none"}, "notes_on_the_results": {"notes": ["The free electrons' plasma energy is 5.91 eV (6.8 at 32° from c, 5.7 at 14° from a and 5.1 along b). The plasmon is given for light polarised in the direction in which the crystal conducts best. That polarisation's ε₁ first rises through zero at 8.45 eV, but with an ε₂ of 2.1 that is too damped to count as a plasmon. With such a loss a zero counts only if its width is under a fifth of its energy, and this one's width is 7.32 eV. That polarisation has no plasmon up to 22 eV.", "Up to 8 eV, the mean ε₂ of the transitions between bands has a local peak of 49 at 1.0 eV. For light polarised in the direction in which the crystal conducts best, the ε₂ of the transitions between bands is already over 1 at 0.3 eV, the lowest energy that is looked at, so no onset is given.", "At 633 nm, by axis, ε is −15 + 17i at 21° from c, −11 + 20i at 39° from a and −5.1 + 23i along b. Depending on the polarisation, the reflectance runs from 60 to 73%, a contrast of 12 points by the unrounded values.", "The absorption of a small sphere of it in water has no strong, clear peak between 0.5 and 5 eV, but rises to 104 μm² per μm³ by 5 eV. The sphere's plasmon needs ε₁ near −3.5 and a small ε₂.", "From 0.83 eV to 0.89 eV, ε₁ is negative for one polarisation and positive for another. But to count as hyperbolic it has to be larger in size than ε₂ in both, and no such range is 0.05 eV wide. Within that stretch it comes nearest at 0.87 eV, where ε is −34 + 48i at 41° from c and 0.25 + 51i along b.", "The remaining notes are on the crystal's structure and ground state.", "Another structure of this formula, one from Alexandria in space group Cmmm, lies 19 meV per atom below the crystal."]}, "run_times": {"this_property": ["r²SCAN single point with independent-particle optics (6 atoms, 576 k-points, 288-point k-mesh for the optics, 90 bands, k·p interpolation between the k-points): 2.1 min on 4 vCPUs (Intel Xeon)."]}}